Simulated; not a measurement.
{"formula": "LaSeCl", "space_group": "Pnma", "property": "refractive index and optical absorption", "method": {"name": "r²SCAN+rVV10 by independent particles, moved to HSE06's gap, without excitons, local fields, phonons or spin–orbit coupling", "program": "dft", "known_error": "In our tests on 54 crystals with direct gaps over 1.2 eV, it missed the refractive index measured below the gap by 3% on average, while Abbe numbers were about a quarter too high, and absorption near the edge was often only half the measured."}, "notes": ["r²SCAN+rVV10 misplaces the f levels of La, so the transitions from or to them are unreliable.", "The onsets share the error of HSE06's gap. In our tests on 150 semiconductors to which it gave 1 to 4 eV, HSE06 missed the measured gap by 0.3 eV on average, and was up to about 1 eV too narrow in ionic ones.", "The remaining notes are on the crystal's structure and ground state.", "The gap in r²SCAN+rVV10 is typically 20 to 30% too narrow, by our tests."], "caution": "Some of these results are doubtful; see the notes after them.", "structure": {"cell": {"a": 7.606, "b": 4.347, "c": 9.101}, "sites": [["La", "4c", 0.2416, 0.25, 0.1312], ["Se", "4c", 0.0411, 0.25, 0.8282], ["Cl", "4c", 0.1345, 0.25, 0.44]], "relaxed_in": "r²SCAN+rVV10", "starting_structure": "a calculated one from the Materials Project"}, "values": {"refractive_index_at_long_wavelengths": 2.49, "electronic_permittivity": 6.19, "refractive_index_at_589_nm": 2.65, "refractive_index_at_589_nm_by_polarisation": {"along a": 2.69, "along b": 2.7, "along c": 2.58}, "birefringence_at_long_wavelengths": 0.082, "birefringence_at_589_nm": 0.117, "abbe_number": null, "onset_of_direct_absorption_at_1_per_μm_eV": 2.9, "onset_above_band_gap_eV": 0.81, "onset_of_direct_absorption_at_10_per_μm_eV": 3.45, "direct_absorption_at_589_nm_per_μm": 0, "efficiency_of_an_ideal_solar_cell_0.5_μm_thick_by_direct_absorption_percent": 6.3}, "ground_state": {"method": "r²SCAN+rVV10", "program": "dft", "energy_above_hull_meV_per_atom": 0, "magnetic_order": "none"}, "notes_on_the_results": {"notes": ["Every transition is moved up by 0.44 eV, which makes the least direct gap 2.09 eV, as in HSE06. That is also its band gap.", "The transition across r²SCAN+rVV10's least direct gap, at Γ, is forbidden or nearly so: its Kane energy 2|p|²/m is under 0.01 eV. The first transition at that point whose mean Kane energy is 1 eV or more lies 1.23 eV higher.", "Direct absorption that is under 1 per μm, but can still matter in a thick piece, begins at the least direct gap of 2.09 eV.", "Some polarisation reaches 1 per μm at 2.68 eV, and at 3.34 eV all of them do, a spread of 0.66 eV. By axis, it is first reached at 2.68 eV along a, 2.98 eV along b and 3.34 eV along c.", "Up to 9 eV, the mean ε₂, smoothed, has a peak of 8.8 at 6.0 eV.", "The mean index rises by 0.1575 from 656 to 486 nm, for an Abbe number of 10.5, which doesn't count, since the crystal absorbs at or near those wavelengths.", "Sunlight (AM1.5G) offers 12.7 mA/cm² above the band gap of 2.09 eV, of which a film 500 nm thick on a mirror, with no reflection at its front, absorbs 3.9. With only the radiative loss of a perfect absorber with that gap, a film's efficiency would be 6.3%.", "Spin–orbit coupling, which is left out, narrows the band gap by 0.08 eV, and may move the onsets by as much."]}, "run_times": {"this_property": ["HSE06 single point (12 atoms, 32 k-points): 17 s on 16 vCPUs (AMD EPYC).", "r²SCAN+rVV10 single point with independent-particle optics, 2 runs (12 atoms, 60 k-points): 24 s (1 k-point for the optics, 70 empty bands) and 6.2 min (104 empty bands) on 4 vCPUs (AMD EPYC).", "Together these used 31 vCPU-minutes."]}}